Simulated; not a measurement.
{"formula": "CaTi2O2(PO4)2", "space_group": "Fdd2", "property": "infrared spectrum", "method": {"name": "r²SCAN, from the harmonic vibrations at Γ and the Born charges", "program": "dft", "known_error": "In our tests of r²SCAN on 200 measured infrared and Raman lines of 41 crystals, half of the frequencies were within 1.6% and nine in ten within 7%, soft ones worst, but no intensity was compared with a measurement."}, "notes": ["By symmetry, the optical modes are 22A2, seen in Raman spectra alone; and 21A1 + 22B1 + 22B2, seen in both Raman and infrared spectra.", "Only a few kinds of bond are examined in naming a mode's motion, so it may also stretch others.", "The lines are at their harmonic, transverse frequencies. Stability away from Γ wasn't calculated. Intensities are areas, averaged over directions and for a mole of the formula as it's written. A relative one has the largest as 100, and is null where symmetry forbids the line. Brackets give the direction of the field that is absorbed. Only the main shares of the kinetic energy are given.", "The remaining notes are on the crystal's structure and ground state.", "In a wide-gap oxide of Ti, V, Nb, Ta, Mo or W, the gap in r²SCAN is typically 0 to 15% below the measured edge of absorption, by our tests."], "structure": {"cell": {"a": 11.732, "b": 16.102, "c": 7.223}, "sites": [["Ca", "8a", 0, 0, 0], ["Ti", "16b", 0.1152, 0.1201, 0.6108], ["P", "16b", 0.0002, 0.2081, 0.9953], ["O", "16b", 0.0001, 0.4171, 0.9955], ["O", "16b", 0.0117, 0.15, 0.828], ["O", "16b", 0.0141, 0.3482, 0.6659], ["O", "16b", 0.1045, 0.2347, 0.4766], ["O", "16b", 0.1071, 0.2631, 0.0139]], "relaxed_in": "r²SCAN", "starting_structure": "a calculated one from the Materials Project"}, "values": {"infrared_active_lines": 65, "strongest_line_cm-1": 650, "its_intensity_km_per_mol": 3150, "total_intensity_km_per_mol": 19199, "highest_polar_longitudinal_frequency_cm-1": 1143, "lines": [{"frequency_cm-1": 59, "symmetry": "B2 (∥ b)", "relative_intensity": 6, "raman_active": true, "kinetic_energy": "Ca 81%"}, {"frequency_cm-1": 79, "symmetry": "A2", "relative_intensity": null, "raman_active": true, "kinetic_energy": "O 57%, Ca 23%, P 21%"}, {"frequency_cm-1": 83, "symmetry": "B1 (∥ a)", "relative_intensity": 0, "raman_active": true, "kinetic_energy": "O 76%, Ti 18%"}, {"frequency_cm-1": 99, "symmetry": "B1 (∥ a)", "relative_intensity": 0, "raman_active": true, "kinetic_energy": "Ca 97%"}, {"frequency_cm-1": 101, "symmetry": "A1 (∥ c)", "relative_intensity": 0, "raman_active": true, "kinetic_energy": "Ti 54%, O 43%"}, {"frequency_cm-1": 105, "symmetry": "B2 (∥ b)", "relative_intensity": 0, "raman_active": true, "kinetic_energy": "O 60%, Ca 31%"}, {"frequency_cm-1": 109, "symmetry": "A1 (∥ c)", "relative_intensity": 11, "raman_active": true, "kinetic_energy": "O 50%, Ca 39%"}, {"frequency_cm-1": 137, "symmetry": "B1 (∥ a)", "relative_intensity": 1, "raman_active": true, "kinetic_energy": "O 40%, Ca 27%, Ti 18%"}, {"frequency_cm-1": 165, "symmetry": "B2 (∥ b)", "relative_intensity": 0, "raman_active": true, "kinetic_energy": "O 71%, Ca 17%"}, {"frequency_cm-1": 171, "symmetry": "A2", "relative_intensity": null, "raman_active": true, "kinetic_energy": "O 53%, Ti 46%"}, {"frequency_cm-1": 176, "symmetry": "B1 (∥ a)", "relative_intensity": 0, "raman_active": true, "kinetic_energy": "Ti 71%, O 17%"}, {"frequency_cm-1": 188, "symmetry": "A1 (∥ c)", "relative_intensity": 4, "raman_active": true, "kinetic_energy": "Ti 66%, O 21%"}, {"frequency_cm-1": 193, "symmetry": "A2", "relative_intensity": null, "raman_active": true, "kinetic_energy": "O 50%, Ti 20%, Ca 16%"}, {"frequency_cm-1": 194, "symmetry": "B2 (∥ b)", "relative_intensity": 8, "raman_active": true, "kinetic_energy": "O 60%, Ti 34%"}, {"frequency_cm-1": 199, "symmetry": "B2 (∥ b)", "relative_intensity": 0, "raman_active": true, "kinetic_energy": "O 71%, Ca 18%"}, {"frequency_cm-1": 199, "symmetry": "A2", "relative_intensity": null, "raman_active": true, "kinetic_energy": "Ca 46%, O 43%"}, {"frequency_cm-1": 201, "symmetry": "B1 (∥ a)", "relative_intensity": 5, "raman_active": true, "kinetic_energy": "O 63%, Ti 23%"}, {"frequency_cm-1": 203, "symmetry": "A1 (∥ c)", "relative_intensity": 0, "raman_active": true, "kinetic_energy": "O 72%, P 23%"}, {"frequency_cm-1": 210, "symmetry": "A1 (∥ c)", "relative_intensity": 7, "raman_active": true, "kinetic_energy": "O 74%"}, {"frequency_cm-1": 225, "symmetry": "B1 (∥ a)", "relative_intensity": 11, "raman_active": true, "kinetic_energy": "Ti 49%, O 39%"}, {"frequency_cm-1": 227, "symmetry": "A2", "relative_intensity": null, "raman_active": true, "kinetic_energy": "O 71%, P 17%"}, {"frequency_cm-1": 236, "symmetry": "A2", "relative_intensity": null, "raman_active": true, "kinetic_energy": "O 92%"}, {"frequency_cm-1": 238, "symmetry": "B1 (∥ a)", "relative_intensity": 0, "raman_active": true, "kinetic_energy": "O 73%"}, {"frequency_cm-1": 247, "symmetry": "A1 (∥ c)", "relative_intensity": 11, "raman_active": true, "kinetic_energy": "O 61%, Ti 33%"}, {"frequency_cm-1": 247, "symmetry": "A2", "relative_intensity": null, "raman_active": true, "kinetic_energy": "O 57%, Ti 41%"}, {"frequency_cm-1": 248, "symmetry": "B2 (∥ b)", "relative_intensity": 0, "raman_active": true, "kinetic_energy": "O 63%, P 20%, Ca 16%"}, {"frequency_cm-1": 251, "symmetry": "A1 (∥ c)", "relative_intensity": 0, "raman_active": true, "kinetic_energy": "O 86%"}, {"frequency_cm-1": 257, "symmetry": "B1 (∥ a)", "relative_intensity": 23, "raman_active": true, "kinetic_energy": "O 49%, Ti 23%, Ca 22%"}, {"frequency_cm-1": 261, "symmetry": "B2 (∥ b)", "relative_intensity": 10, "raman_active": true, "kinetic_energy": "O 48%, Ti 47%"}, {"frequency_cm-1": 270, "symmetry": "A1 (∥ c)", "relative_intensity": 2, "raman_active": true, "kinetic_energy": "O 46%, Ca 28%, Ti 20%"}, {"frequency_cm-1": 270, "symmetry": "B2 (∥ b)", "relative_intensity": 8, "raman_active": true, "kinetic_energy": "O 70%, Ti 20%"}, {"frequency_cm-1": 273, "symmetry": "A2", "relative_intensity": null, "raman_active": true, "kinetic_energy": "O 61%, Ti 28%"}, {"frequency_cm-1": 273, "symmetry": "A1 (∥ c)", "relative_intensity": 20, "raman_active": true, "kinetic_energy": "O 58%, Ti 32%"}, {"frequency_cm-1": 285, "symmetry": "B1 (∥ a)", "relative_intensity": 4, "raman_active": true, "kinetic_energy": "O 77%"}, {"frequency_cm-1": 294, "symmetry": "B1 (∥ a)", "relative_intensity": 6, "raman_active": true, "kinetic_energy": "O 77%"}, {"frequency_cm-1": 306, "symmetry": "A2", "relative_intensity": null, "raman_active": true, "kinetic_energy": "O 89%"}, {"frequency_cm-1": 308, "symmetry": "B2 (∥ b)", "relative_intensity": 0, "raman_active": true, "kinetic_energy": "O 77%"}, {"frequency_cm-1": 312, "symmetry": "B2 (∥ b)", "relative_intensity": 23, "raman_active": true, "kinetic_energy": "Ti 68%, O 28%"}, {"frequency_cm-1": 312, "symmetry": "B1 (∥ a)", "relative_intensity": 17, "raman_active": true, "kinetic_energy": "O 77%, Ti 15%"}, {"frequency_cm-1": 321, "symmetry": "A2", "relative_intensity": null, "raman_active": true, "kinetic_energy": "O 83%"}, {"frequency_cm-1": 332, "symmetry": "A2", "relative_intensity": null, "raman_active": true, "kinetic_energy": "Ti 70%, O 30%"}, {"frequency_cm-1": 334, "symmetry": "A1 (∥ c)", "relative_intensity": 26, "raman_active": true, "kinetic_energy": "O 82%, Ti 17%"}, {"frequency_cm-1": 340, "symmetry": "B1 (∥ a)", "relative_intensity": 3, "raman_active": true, "kinetic_energy": "O 95%"}, {"frequency_cm-1": 352, "symmetry": "B2 (∥ b)", "relative_intensity": 3, "raman_active": true, "kinetic_energy": "O 91%"}, {"frequency_cm-1": 356, "symmetry": "A1 (∥ c)", "relative_intensity": 0, "raman_active": true, "kinetic_energy": "O 96%"}, {"frequency_cm-1": 401, "symmetry": "B2 (∥ b)", "relative_intensity": 0, "raman_active": true, "kinetic_energy": "O 94%"}, {"frequency_cm-1": 407, "symmetry": "B1 (∥ a)", "relative_intensity": 0, "raman_active": true, "kinetic_energy": "O 98%"}, {"frequency_cm-1": 438, "symmetry": "A2", "relative_intensity": null, "raman_active": true, "kinetic_energy": "O 94%"}, {"frequency_cm-1": 448, "symmetry": "A1 (∥ c)", "relative_intensity": 2, "raman_active": true, "kinetic_energy": "O 96%"}, {"frequency_cm-1": 466, "symmetry": "A1 (∥ c)", "relative_intensity": 1, "raman_active": true, "kinetic_energy": "O 96%"}, {"frequency_cm-1": 475, "symmetry": "B2 (∥ b)", "relative_intensity": 4, "raman_active": true, "kinetic_energy": "O 93%"}, {"frequency_cm-1": 484, "symmetry": "A2", "relative_intensity": null, "raman_active": true, "kinetic_energy": "O 93%"}, {"frequency_cm-1": 488, "symmetry": "B1 (∥ a)", "relative_intensity": 4, "raman_active": true, "kinetic_energy": "O 93%"}, {"frequency_cm-1": 517, "symmetry": "B2 (∥ b)", "relative_intensity": 0, "raman_active": true, "kinetic_energy": "O 48%, Ti 45%"}, {"frequency_cm-1": 522, "symmetry": "A2", "relative_intensity": null, "raman_active": true, "kinetic_energy": "O 66%, P 30%"}, {"frequency_cm-1": 534, "symmetry": "A1 (∥ c)", "relative_intensity": 3, "raman_active": true, "kinetic_energy": "O 62%, P 32%"}, {"frequency_cm-1": 538, "symmetry": "A2", "relative_intensity": null, "raman_active": true, "kinetic_energy": "O 62%, Ti 32%"}, {"frequency_cm-1": 557, "symmetry": "B2 (∥ b)", "relative_intensity": 0, "raman_active": true, "kinetic_energy": "O 73%, P 24%"}, {"frequency_cm-1": 559, "symmetry": "B1 (∥ a)", "relative_intensity": 10, "raman_active": true, "kinetic_energy": "O 69%, P 24%"}, {"frequency_cm-1": 582, "symmetry": "A1 (∥ c)", "relative_intensity": 2, "raman_active": true, "kinetic_energy": "O 74%, P 23%"}, {"frequency_cm-1": 597, "symmetry": "B2 (∥ b)", "relative_intensity": 5, "raman_active": true, "kinetic_energy": "O 68%, P 25%"}, {"frequency_cm-1": 599, "symmetry": "A2", "relative_intensity": null, "raman_active": true, "kinetic_energy": "O 71%, P 25%"}, {"frequency_cm-1": 606, "symmetry": "B1 (∥ a)", "relative_intensity": 3, "raman_active": true, "kinetic_energy": "O 78%, P 21%"}, {"frequency_cm-1": 612, "symmetry": "A2", "relative_intensity": null, "raman_active": true, "kinetic_energy": "O 70%, P 23%"}, {"frequency_cm-1": 613, "symmetry": "A1 (∥ c)", "relative_intensity": 1, "raman_active": true, "kinetic_energy": "O 76%, P 23%"}, {"frequency_cm-1": 618, "symmetry": "B2 (∥ b)", "relative_intensity": 0, "raman_active": true, "kinetic_energy": "O 79%, P 20%"}, {"frequency_cm-1": 620, "symmetry": "B1 (∥ a)", "relative_intensity": 0, "raman_active": true, "kinetic_energy": "O 75%, P 20%"}, {"frequency_cm-1": 650, "symmetry": "B1 (∥ a)", "relative_intensity": 100, "raman_active": true, "kinetic_energy": "O 84%"}, {"frequency_cm-1": 662, "symmetry": "A1 (∥ c)", "relative_intensity": 36, "raman_active": true, "kinetic_energy": "O 85%"}, {"frequency_cm-1": 919, "symmetry": "B2 (∥ b)", "relative_intensity": 0, "raman_active": true, "kinetic_energy": "O 76%, Ti 17%"}, {"frequency_cm-1": 927, "symmetry": "A2", "relative_intensity": null, "raman_active": true, "kinetic_energy": "O 74%, Ti 19%"}, {"frequency_cm-1": 976, "symmetry": "A1 (∥ c)", "relative_intensity": 42, "raman_active": true, "kinetic_energy": "O 61%, P 39%", "motion": "stretches P–O"}, {"frequency_cm-1": 978, "symmetry": "A2", "relative_intensity": null, "raman_active": true, "kinetic_energy": "O 97%", "motion": "stretches P–O"}, {"frequency_cm-1": 978, "symmetry": "B2 (∥ b)", "relative_intensity": 15, "raman_active": true, "kinetic_energy": "O 92%", "motion": "stretches P–O"}, {"frequency_cm-1": 980, "symmetry": "B1 (∥ a)", "relative_intensity": 0, "raman_active": true, "kinetic_energy": "O 99%", "motion": "stretches P–O"}, {"frequency_cm-1": 990, "symmetry": "A1 (∥ c)", "relative_intensity": 0, "raman_active": true, "kinetic_energy": "O 91%", "motion": "stretches P–O"}, {"frequency_cm-1": 998, "symmetry": "B1 (∥ a)", "relative_intensity": 62, "raman_active": true, "kinetic_energy": "O 56%, P 43%", "motion": "stretches P–O"}, {"frequency_cm-1": 1004, "symmetry": "A2", "relative_intensity": null, "raman_active": true, "kinetic_energy": "O 60%, P 40%", "motion": "stretches P–O"}, {"frequency_cm-1": 1007, "symmetry": "B2 (∥ b)", "relative_intensity": 4, "raman_active": true, "kinetic_energy": "O 57%, P 42%", "motion": "stretches P–O"}, {"frequency_cm-1": 1026, "symmetry": "B2 (∥ b)", "relative_intensity": 62, "raman_active": true, "kinetic_energy": "O 63%, P 36%", "motion": "stretches P–O"}, {"frequency_cm-1": 1026, "symmetry": "B1 (∥ a)", "relative_intensity": 0, "raman_active": true, "kinetic_energy": "O 59%, P 40%", "motion": "stretches P–O"}, {"frequency_cm-1": 1027, "symmetry": "A1 (∥ c)", "relative_intensity": 8, "raman_active": true, "kinetic_energy": "O 64%, P 35%", "motion": "stretches P–O"}, {"frequency_cm-1": 1043, "symmetry": "A1 (∥ c)", "relative_intensity": 32, "raman_active": true, "kinetic_energy": "O 61%, P 38%", "motion": "stretches P–O"}, {"frequency_cm-1": 1058, "symmetry": "A2", "relative_intensity": null, "raman_active": true, "kinetic_energy": "O 61%, P 38%", "motion": "stretches P–O"}, {"frequency_cm-1": 1083, "symmetry": "A2", "relative_intensity": null, "raman_active": true, "kinetic_energy": "O 69%, P 30%", "motion": "stretches P–O"}, {"frequency_cm-1": 1092, "symmetry": "B2 (∥ b)", "relative_intensity": 0, "raman_active": true, "kinetic_energy": "O 66%, P 33%", "motion": "stretches P–O"}, {"frequency_cm-1": 1139, "symmetry": "B1 (∥ a)", "relative_intensity": 0, "raman_active": true, "kinetic_energy": "O 60%, P 40%", "motion": "stretches P–O"}]}, "ground_state": {"method": "r²SCAN", "program": "dft", "energy_above_hull_meV_per_atom": 44, "magnetic_order": "none"}, "notes_on_the_results": {"notes": ["The Born charges, as means over directions and each element's atoms, are 2.60 for Ca, 5.37 for Ti, 4.05 for P and −2.14 for O. A line's dipole needn't follow from the mean Born charges, since their principal values run from 3.88 to 7.48 for Ti, from 3.11 to 4.67 for P and from −5.71 to −0.92 for O."]}, "run_times": {"this_property": ["r²SCAN DFPT Γ-point phonons, permittivity and Born charges with their ground state (30 atoms, 32 k-points, further k-points of its own for the field's response): 2.9 min on 16 vCPUs (Intel Xeon).", "r²SCAN DFPT Γ-point phonons with their ground state (30 atoms, 135 k-points): 4.2 min on 16 vCPUs (Intel Xeon).", "Together these used 1.9 vCPU-hours."]}}